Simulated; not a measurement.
{"formula": "Zr2Cu2GeSiP2", "space_group": "P-4m2", "property": "plasma frequency and Fermi velocity", "method": {"name": "r²SCAN", "program": "The DFT code and BoltzTraP2 26.3.1", "known_error": "In our tests on 28 metals, its plasma frequencies missed the measured ones by 13% in the median and were mostly too high, most of all in the magnets Fe and FeSn, at 1.7 and 2.6 times the measured."}, "notes": ["BoltzTraP2 interpolated the bands from 2639 irreducible k-points. The sums over the Fermi surface are at 300 K, without spin–orbit coupling. The plasma frequency is Drude's, unscreened. All electrons are taken to have one mean free path λ, which isn't calculated. Correlations that make electrons heavier are left out."], "structure": {"cell": {"a": 3.605, "c": 9.507}, "sites": [["Zr", "2g", 0, 0.5, 0.2692], ["Cu", "1a", 0, 0, 0], ["Cu", "1b", 0.5, 0.5, 0], ["Ge", "1c", 0.5, 0.5, 0.5], ["Si", "1d", 0, 0, 0.5], ["P", "2g", 0, 0.5, 0.832]], "relaxed_in": "r²SCAN", "starting_structure": "a calculated one from the Open Quantum Materials Database"}, "values": {"plasma_frequency_eV": 3.14, "rms_fermi_velocity_1e5_m_per_s": 6.87, "resistivity_times_mean_free_path_1e-16_ohm_m2": 35.6, "lowest_plasma_frequency_eV": 2.05, "highest_plasma_frequency_eV": 3.56, "resistivity_times_mean_free_path_along_best_axis_1e-16_ohm_m2": 29.0, "resistivity_times_mean_free_path_along_worst_axis_1e-16_ohm_m2": 65.4}, "ground_state": {"method": "r²SCAN", "program": "dft", "energy_above_hull_meV_per_atom": 35, "magnetic_order": "none"}, "notes_on_the_results": {"notes": ["The plasma frequency is 3.56 eV in the ab plane and 2.05 along c, with a root mean square of 3.14. On their own k-mesh, these sums have 0.12 states per eV and atom at the Fermi level.", "The resistivity times λ is 29.0 × 10⁻¹⁶ Ω m² in the ab plane and 65.4 along c, with a harmonic mean of 35.6."]}, "run_times": {"this_property": ["r²SCAN single point with band energies, 2 runs (8 atoms, 384 k-points): 21 s (bands at 72 k-points) and 24 s (bands at 165 k-points) on 4 vCPUs (AMD EPYC).", "r²SCAN single point with band energies, 8 runs (8 atoms, 384 k-points): from 9 s (bands at 320 k-points) to 27 s (bands at 1,050 k-points) on 16 vCPUs (AMD EPYC), summing to 2.3 min.", "BoltzTraP2, band interpolation and Boltzmann transport, 5 runs (8 atoms, 4 bands): from 5 s (72 irreducible k-points) to 70 s (2,639 irreducible k-points) on 4 vCPUs (AMD EPYC), summing to 98 s.", "Together these used 47 vCPU-minutes."]}}